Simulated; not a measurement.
{"formula": "NaGd2RuO6", "space_group": "P2_1/c", "property": "Mössbauer parameters", "of": {"nucleus": "155Gd"}, "method": {"name": "r²SCAN", "program": "dft", "known_error": "In our tests its isomer shifts missed 17 measured ones by 0.02 mm/s on average, of a range of 0.7."}, "notes": ["The parameters are for atoms at rest. Velocities are for the γ ray of 86.5 keV. The coupling is eQVzz, for the ground level's tabulated quadrupole moment Q of +1270 mb (Stone, IAEA, INDC(NDS)-0833, 2021).", "The isomer shift is against a source in SmPd₃, from the density at the nucleus by a straight line that is fitted to the measured shifts of 17 sites. Thirteen of those sites are in closely related silicides, and none is in an oxide. In our tests on three metals, Vzz was 0.4 to 1.6 times the measured one.", "Spin–orbit coupling is left out, which can move the gradients at and beside Gd. In our tests it moved some heavy elements' by next to nothing, and Bi's in Bi₂Se₃ by over half.", "The gradients are those of the magnetic state, whose order, uneven filling of the orbitals or slight distortion can give a site a gradient or an asymmetry that the structure's symmetry forbids.", "The remaining notes are on the crystal's structure and ground state.", "r²SCAN can choose the wrong magnetic order, or give one to a crystal that really has none."], "caution": "The crystal's structure or ground state is in some doubt; see the notes after the results.", "values": {"sites": {"Gd": {"isomer_shift_mm_per_s": 0.55, "quadrupole_coupling_mm_per_s": -7.97, "Vzz_1e21_V_per_m2": -18.1, "asymmetry": 0.77, "Vzz_axis": "towards a neighbouring O"}}}, "structure": {"cell": {"a": 5.414, "b": 5.839, "c": 9.432, "beta": 123.83}, "sites": [["Na", "2a", 0, 0, 0], ["Gd", "4e", 0.2213, 0.0742, 0.745], ["Ru", "2d", 0.5, 0, 0.5], ["O", "4e", 0.1501, 0.1717, 0.4459], ["O", "4e", 0.2624, 0.7171, 0.4235], ["O", "4e", 0.402, 0.0588, 0.2703]], "relaxed_in": "r²SCAN", "starting_structure": "a guess, made by putting other elements into another crystal's structure, and relaxing or resizing it with learned potentials"}, "ground_state": {"method": "r²SCAN", "program": "dft", "energy_above_hull_meV_per_atom": 0, "magnetic_order": "antiferromagnetic"}, "notes_on_the_results": {"notes": ["No hyperfine field is given, since in our tests at Eu and Gd its contact part was 3 to 8 times the whole measured field.", "The remaining notes are on the crystal's structure and ground state.", "Without a U, the gap in r²SCAN of a compound with moments on an open d shell can be several times too narrow.", "The ground state leaves out spin–orbit coupling, which is strong on Ru, and can change or remove the moments, and with them the order and any gap."]}, "run_times": {"this_property": ["r²SCAN single point with electric field gradients (40 atoms, 80 k-points, spin-polarised): 79 s on 16 vCPUs (Intel Xeon)."]}}